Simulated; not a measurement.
{"formula": "K5O2I", "space_group": "Cmcm", "property": "orbital make-up of the electronic states", "method": {"name": "r²SCAN+rVV10, with Löwdin's projections of the states", "program": "our DFT code", "known_error": "In our tests on 61 crystals, our DFT code and VASP agreed within 0.05 eV on a centre and 1 point on a share nine times in ten, but another choice of orbitals often changes a share by 10 to 60% of itself, and typically moves a centre by 0.1 eV, or by 0.3 for an early metal's d and 0.7 for a metal's p."}, "notes": ["Our DFT code projects the states on free atoms' orbitals, made orthogonal by Löwdin's method, and our own script averages over energy, so counts and shares are approximate.", "A shell's centre is the mean energy of the middle 80% of its filled states, over all its element's atoms, and its marks are the means around their 10% and 90% points. Its count includes its share of the bonds, so a formally empty shell has one too.", "What a shell has below the lowest energy that is counted, as in the 2s bands of N, O and F, is left out, so its count can be short.", "Energies are from the valence-band top, and states are counted down to −12 eV, or −17 for K 3p. A shell may have gaps between its marks, so its centre is a mean and needn't be a level. Weight in a distant band can pull a mark far out, and the centre too.", "The shares of the highest filled and the lowest empty state are means over any states that are degenerate with them. Those within 0.3 eV can differ, since a flatter band nearby can outweigh that state.", "These states are calculated without spin–orbit coupling, which would split I 5p."], "caution": "Some of these results are doubtful; see the notes after them.", "values": {"filled_shells": {"K 3p": {"electrons_per_atom": 6.0, "centre_eV": -13.69, "lower_mark_eV": -14.2, "upper_mark_eV": -13.2}, "O 2p": {"electrons_per_atom": 5.4, "centre_eV": -0.29, "lower_mark_eV": -0.6, "upper_mark_eV": -0.1}, "I 5p": {"electrons_per_atom": 5.6, "centre_eV": -3.63, "lower_mark_eV": -3.8, "upper_mark_eV": -3.5}}, "shares_within_0.3_eV_of_the_valence_band_top_percent": {"O 2p": 92, "the rest": 8}, "shares_within_0.3_eV_of_the_conduction_band_bottom_percent": {"O 2p": 4, "I 5p": 1, "the rest": 95}, "shares_of_the_highest_filled_state_percent": {"O 2p": 94, "the rest": 6}, "shares_of_the_lowest_empty_state_percent": {"the rest": 99}}, "structure": {"cell": {"a": 5.41, "b": 12.733, "c": 13.794}, "sites": [["K", "4c", 0, 0.1808, 0.25], ["K", "8f", 0, 0.0479, 0.6021], ["K", "8f", 0, 0.3251, 0.5319], ["O", "8f", 0, 0.1457, 0.06], ["I", "4c", 0, 0.4645, 0.25]], "relaxed_in": "r²SCAN+rVV10", "starting_structure": "a calculated one from the Alexandria database"}, "ground_state": {"method": "r²SCAN+rVV10", "program": "our DFT code", "energy_above_hull_meV_per_atom": 87, "magnetic_order": "none"}, "notes_on_the_results": {"notes": ["The highest energy at which K 3p holds most of the states is −12.98 eV, and the next band begins 9.10 eV above that.", "The rest of the states lies in shells that aren't named, such as most elements' outer s, or in no orbital, as between the atoms. At the conduction-band bottom it is so large that the named shells are a poor description. Most metals' empty p shells aren't projected on, so their neighbours' counts and shares take in part of that weight.", "The remaining notes are on the crystal's structure and ground state.", "At its size, the gap in r²SCAN+rVV10 is typically 20 to 40% too narrow, by our tests, and can be under half the real one."]}, "run_times": {"this_property": ["Our DFT code, r²SCAN+rVV10 single point with density of states (16 atoms, 75 k-points, 484-point k-mesh for the density of states): 57 s on 16 vCPUs (Intel Xeon)."]}}